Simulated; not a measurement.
{"formula": "Sc3HfAu4", "space_group": "R-3m", "property": "electric field gradients and quadrupole couplings", "method": {"name": "r²SCAN", "program": "dft", "known_error": "These runs use's own PAW data, which differ from the ground state's."}, "notes": ["The gradients are for atoms at rest. Vzz is the tensor's principal value of largest size. A coupling is the size of eQVzz/h, for the isotope's tabulated quadrupole moment Q (Stone, IAEA, INDC(NDS)-0833, 2021). A site's number counts its element's sites in the structure's order.", "Spin–orbit coupling is left out, which can move the gradients at and beside Hf and Au. In our tests it moved some heavy elements' by next to nothing, and Bi's in Bi₂Se₃ by over half."], "caution": "Some of these results are doubtful; see the notes after them.", "structure": {"cell": {"a": 4.791, "c": 23.47}, "sites": [["Sc", "3a", 0, 0, 0], ["Sc", "6c", 0, 0, 0.2526], ["Hf", "3b", 0, 0, 0.5], ["Au", "6c", 0, 0, 0.1287], ["Au", "6c", 0, 0, 0.3775]], "relaxed_in": "r²SCAN", "starting_structure": "a calculated one from the Alexandria database"}, "values": {"sites": {"Sc1": {"Vzz_1e21_V_per_m2": 0.53, "asymmetry": 0.0, "isotope": "45Sc", "quadrupole_coupling_size_MHz": 2.81, "highest_NQR_line_MHz": 0.602}, "Sc2": {"Vzz_1e21_V_per_m2": -0.23, "asymmetry": 0.0, "isotope": "45Sc", "quadrupole_coupling_size_MHz": 1.2, "highest_NQR_line_MHz": 0.258}, "Hf": {"Vzz_1e21_V_per_m2": null}, "Au1": {"Vzz_1e21_V_per_m2": 1.24, "asymmetry": 0.0, "Vzz_axis": "along c (towards a neighbouring Sc)", "isotope": "197Au", "quadrupole_coupling_size_MHz": 16.4, "highest_NQR_line_MHz": 8.21}, "Au2": {"Vzz_1e21_V_per_m2": -1.47, "asymmetry": 0.0, "Vzz_axis": "along c (along its bonds to Hf and Sc)", "isotope": "197Au", "quadrupole_coupling_size_MHz": 19.5, "highest_NQR_line_MHz": 9.73}}}, "ground_state": {"method": "r²SCAN", "program": "dft", "energy_above_hull_meV_per_atom": 46, "magnetic_order": "none"}, "notes_on_the_results": {"notes": ["In 10²¹ V/m², Vzz comes out as −0.03 (asymmetry 0.00) at Hf. That isn't given as a value, since it changes much with the k-points.", "By Löwdin's projections in the DFT code, Au1's d orbitals hold 9.56 electrons, and dxy + dx²−y² − (dxz + dyz)/2 − dz² is −0.02, with z along the axis of Vzz; Au2's d orbitals hold 9.57 electrons, and dxy + dx²−y² − (dxz + dyz)/2 − dz² is +0.02, with z along the axis of Vzz. These counts move charge from anions to cations, so they compare only between sites with like neighbours, and to about 0.03 electron. A positive imbalance makes Vzz more positive, but uneven p orbitals, which aren't counted, often outweigh it.", "The gradient at Au1 and Au2 is less sure than the known error says. Those of linear gold(I) were 11 to 38% too small, and those of square-planar gold(III) up to 1.9 mm/s off, most of all where the measured one is near zero.", "At Sc1 and Sc2, a coarser mesh of k-points may change the gradient by up to a quarter, or by 0.04 × 10²¹ V/m² where it is small."]}, "run_times": {"this_property": ["r²SCAN single point with electric field gradients (8 atoms, 2,916 k-points): 2.5 min on 4 vCPUs (Intel Xeon).", "r²SCAN single point with electric field gradients on a coarser k-mesh as a check (8 atoms, 1,323 k-points): 91 s on 4 vCPUs (Intel Xeon).", "r²SCAN single point (8 atoms, 784 k-points): 31 s on 4 vCPUs (AMD EPYC).", "Together these used 18 vCPU-minutes."]}}